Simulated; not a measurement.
{"formula": "CoSc7I12", "space_group": "R-3", "property": "spin–orbit splittings at the band edges", "method": {"name": "r²SCAN with spin–orbit coupling", "program": "dft", "known_error": "In our tests on 11 semiconductors with no atom heavier than tellurium, r²SCAN's split-off energies were typically 5% under the measured ones (in Carrier and Wei, arXiv:cond-mat/0403409), while its gaps are usually too narrow, and its spin splittings have had only one test against measurement (Sakano et al., arXiv:1205.3005)."}, "notes": ["The bands, and so the gap, were made self-consistent with spin–orbit coupling, with no atom moved.", "The crystal has an inversion, which with time reversal keeps every level twofold, so no band's spins are split.", "Coordinates of k are in the reciprocal axes of the conventional cell."], "caution": "Some of these results are doubtful; see the notes after them.", "structure": {"cell": {"a": 14.811, "c": 10.218}, "sites": [["Co", "3a", 0, 0, 0], ["Sc", "3b", 0, 0, 0.5], ["Sc", "18f", 0.0426, 0.1513, 0.8673], ["I", "18f", 0.0216, 0.5877, 0.6611], ["I", "18f", 0.0513, 0.1779, 0.3359]], "relaxed_in": "r²SCAN+rVV10", "starting_structure": "a calculated one from the Materials Project"}, "values": {"r²SCAN_gap_without_the_coupling_eV": 0.32, "r²SCAN_gap_with_the_coupling_eV": 0.32, "valence_top_at": "zone-boundary point k = (0.5, 0.5, 0)", "conduction_bottom_at": "near k = (0, 0.04, 0.58)", "valence_spin_splitting_meV": 0, "valence_spin_splitting_coefficient_α_eV_Å": 0, "conduction_spin_splitting_meV": 0, "conduction_spin_splitting_coefficient_α_eV_Å": 0}, "ground_state": {"method": "r²SCAN+rVV10", "program": "dft", "energy_above_hull_meV_per_atom": 0, "magnetic_order": "none"}, "notes_on_the_results": {"notes": ["Without the coupling, the valence edge at the zone-boundary point k = (0.5, 0.5, 0) has three levels within 184 meV. With it, the second pair of levels there lies 59 meV lower than the first, and the third 187 meV lower. The closest fit to one threefold level has a split-off energy of 24 meV. That doesn't count as a value, since unrelated levels can fit so small an energy by chance.", "Without the coupling, the conduction edge at the zone-boundary point k = (0.5, 0, 0.5) has three levels within 291 meV. With it, the second pair of levels there lies 227 meV higher than the first, and the third 300 meV higher. The closest fit to one threefold level has a split-off energy of 58 meV. That doesn't count as a value, since unrelated levels can fit an energy so far under their spread by chance.", "The remaining notes are on the crystal's structure and ground state.", "The ground state's band edges weren't searched for again with spin–orbit coupling, so its gap with that may be too wide.", "In r²SCAN+rVV10, a gap as narrow as this crystal's is often half the real one, or less."]}, "run_times": {"this_property": ["r²SCAN single point (20 atoms, 3×3×3 k-mesh): 13 s on 4 vCPUs (AMD EPYC).", "r²SCAN single point (20 atoms, 4×4×4 k-mesh): 11 s on 16 vCPUs (AMD EPYC).", "r²SCAN single point with band energies, 3 runs (20 atoms, 54 k-points): from 16 s (bands at 19 k-points) to 23 s (bands at 55 k-points) on 16 vCPUs (AMD EPYC), summing to 61 s.", "r²SCAN+SOC single point with band energies (20 atoms, 3×3×3 k-mesh, with a search for the band edges over many further k-points): 27 s on 16 vCPUs (AMD EPYC).", "Together these used 27 vCPU-minutes."]}}